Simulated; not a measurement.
{"formula": "C8H5N4NaO4", "space_group": "P-1", "property": "Bader charges", "method": {"name": "r²SCAN+rVV10, with Bader's analysis of the density", "program": "our DFT code", "known_error": "In our tests on over 100 crystals, our DFT code's and VASP's mean charges of an element differed by 0.01 e in the median, and by about 0.3 e at most, in perchlorates, where our DFT code's match a calculation with all the electrons."}, "notes": ["Sites are numbered by element in the order of the structure's list, and are given only where an element's atoms differ by 0.05 e or more.", "A Bader charge is not an oxidation state: in a salt it's usually smaller, and in an alloy it also counts how the atoms share the space.", "Our own script averages the atoms' charges, and gives any maximum of the density on a bond between two like atoms of a non-metal or metalloid to those atoms.", "The remaining notes are on the crystal's structure and ground state.", "The gap in r²SCAN+rVV10 is typically 20 to 30% too narrow, by our tests."], "values": {"mean_charges_e": {"Na": 0.9, "C": 0.78, "O": -1.24, "N": -1.29, "H": 0.6}, "charges_of_unlike_sites_e": {"C1": 0.0, "C2": 0.94, "C3": 0.23, "C4": 1.55, "C5": 0.11, "C6": 0.98, "C7": 0.97, "C8": 1.43, "N1": -1.27, "N2": -1.35, "N3": -1.29, "N4": -1.26, "H1": 0.54, "H2": 0.62, "H3": 0.62, "H4": 0.61, "H5": 0.62}, "mean_basin_volumes_Å3": {"Na": 8.4, "C": 8.1, "O": 19.3, "N": 19.9, "H": 2.3}}, "structure": {"cell": {"a": 3.554, "b": 10.099, "c": 14.516, "alpha": 108.26, "beta": 96.14, "gamma": 91.29}, "sites": [["Na", "1a", 0, 0, 0], ["Na", "1b", 0, 0, 0.5], ["C", "2i", 0.0439, 0.4638, 0.2263], ["C", "2i", 0.0668, 0.727, 0.2834], ["C", "2i", 0.1079, 0.5776, 0.7021], ["C", "2i", 0.1357, 0.3588, 0.1329], ["C", "2i", 0.1321, 0.5958, 0.2196], ["C", "2i", 0.1934, 0.7192, 0.713], ["C", "2i", 0.2023, 0.4787, 0.6161], ["C", "2i", 0.2844, 0.5776, 0.1283], ["O", "2i", 0.0823, 0.2328, 0.1076], ["O", "2i", 0.394, 0.6663, 0.0935], ["O", "2i", 0.4705, 0.0512, 0.9034], ["O", "2i", 0.4877, 0.1198, 0.4544], ["N", "2i", 0.0025, 0.8354, 0.3346], ["N", "2i", 0.2862, 0.4345, 0.0806], ["N", "2i", 0.2801, 0.8332, 0.7192], ["N", "2i", 0.2882, 0.3974, 0.5468], ["H", "2i", 0.385, 0.3914, 0.014], ["H", "2i", 0.4207, -0.0166, 0.8382], ["H", "2i", 0.487, 0.8602, 0.1078], ["H", "2i", 0.4997, 0.1049, 0.3856], ["H", "2i", 0.5463, 0.7808, 0.5182]], "relaxed_in": "r²SCAN+rVV10", "starting_structure": "a measured one from the Crystallography Open Database"}, "ground_state": {"method": "r²SCAN+rVV10", "program": "our DFT code", "energy_above_hull_meV_per_atom": 246, "magnetic_order": "none"}, "notes_on_the_results": {"notes": ["The remaining notes are on the crystal's structure and ground state.", "Its volume ends 6% smaller than in the measured structure from which it began. The calculation leaves out thermal and zero-point expansion."]}, "run_times": {"this_property": ["Our DFT code, r²SCAN+rVV10 single point with Bader charges (44 atoms, 108 k-points): 28 s on 16 vCPUs (AMD EPYC)."]}}